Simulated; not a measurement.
{"property": "formation energy and charge levels of a defect in a 2D semiconductor or insulator", "host": "monolayer WSe₂ (2H) under 4% biaxial tension", "formula": "WSe2", "defect": "an adatom of Sb", "symbol": "Sb_ad", "series": ["Adatoms on monolayer WSe₂ under 4% biaxial tension, with what is put in changing", "Sb_ad in monolayer WSe₂, with the biaxial strain changing"], "method": "Plane-wave PAW DFT in our DFT code, on a free-standing monolayer that repeats only in its plane, with no symmetry and no vibrations. r²SCAN+rVV10 made 94 rough relaxations in a cell of 48 sites at one k-point, from different sites, remade bonds, random moves and net spins, and from the lowest neutral shapes among 120 relaxations in a learned potential. The search had no starts from the learned potential PET-MAD. In 3,051 other cases its starts gave a neutral form over 0.1 eV (4% of a typical gap) below the other first starts' in 1.0%, and such a form of another defect in 2.4%. That test covered only neutral states. r²SCAN+rVV10 relaxed the lowest few at each charge in the main cell of 108 sites at Γ, and HSE06, which has no dispersion here, relaxed the lowest few of those, and each charge's shape at the next. r²SCAN+rVV10 also tried HSE06's lowest. rev-vdW-DF2 relaxed only r²SCAN+rVV10's lowest, or failing that HSE06's. Each of these three functionals has its own lattice, which is strained and held. Forces were brought under 0.025 eV/Å. The charges from −2 to +2 were tried. The screened hybrid is a single point on HSE06's structure. It is r²SCAN with a share of exact exchange that follows the sheet's calculated screening, from 6% at short range to 100% at long range. Spin–orbit coupling is only in the values that name it, which are single points with any moment along the normal. Each listed charge's lowest state in the main cell was tested by our DFT code's search for lower electronic states. A charged cell is corrected to a lone defect by our own form of the dielectric-slab correction (after Komsa and others, Phys. Rev. X 4, 031044), with r²SCAN+rVV10's static polarisabilities and the far atoms' potentials.", "lab_check_and_known_error": "This kind missed its lab check for levels, sites and ionisation energies, and passed it for the type of doping. The levels were measured by tunnelling in Mo and W dichalcogenides on substrates, while these sheets are free, and are themselves uncertain by 0.1 to 0.35 eV. With spin–orbit shifts added, HSE06's one-electron levels missed 21 measured depths by 0.30 eV on average (14% of the gap, against a mark of 10%), mostly by being shallower, and ordered 87% of clearly different pairs rightly. Its charge transition levels missed 12 by 0.29 eV (15%), the screened hybrid's by 0.27 (14%), and both ordered only 55% rightly. HSE06 had the measured type of doping in 24 of 26 cases, and the site, shape or spin in 10 of 14, some of them measured on thicker crystals, and two hosts' ionisation energies missed by 3% on average. Before doubtful measurements were set aside those were 25 of 29, 10 of 15 and, for three hosts, 6%. No formation energy was checked against a measurement. In r²SCAN+rVV10, and mostly in Mo and W dichalcogenides, a cell about twice as large moved formation energies and levels by 0.02 eV on average (under 1% of the mean energy or gap), though a shallow carrier's can move by 0.2. In that functional VASP repeated 49 formation energies to 0.02 eV on average (0.7% of their mean size), and 99 levels to under 0.01 eV (0.3% of the gap). In 59 cases from across this kind, a search with three times the starts found an HSE06 state that was over 0.1 eV lower (4% of a typical gap) at 10 of 195 charges, by up to 0.85 eV, though at none in a Mo or W dichalcogenide.", "definitions": "A defect counts as named while its guests stay near their sites and no other atom leaves its own by most of a bond. Other defects of the same atoms, such as swaps, weren't searched in full. Charge transition levels are thermodynamic, between the lowest shapes and spins found at each charge, and include the weakly screened energy of charging a sheet in vacuum. Of the band gaps, only the screened hybrid's and G₀W₀'s have that energy too, so a level just beyond another method's edge (a negative depth) can be inside a free sheet's gap. The screened hybrid's depths can be a few tenths of an eV too large, as its gap is mostly wider than G₀W₀'s and lacks spin–orbit coupling. A substrate or a dielectric would narrow the gap, and make donors and acceptors shallower. A carrier spreads over the cell if its mean weight on the outer half of the atoms is over 60% of that on all. A charge that is only such a carrier isn't counted, and a method that doesn't hold a charge has no value for its levels. A defect that is positive at mid-gap acts as a donor, and one that is negative as an acceptor, while a neutral one may still be a deep trap. There two charges are given where a level lies within 0.1 eV, and a neutral defect's spread carrier counts as given up. The screening length is 2π times the in-plane polarisability. One-electron levels are Kohn–Sham eigenvalues above that method's valence band, aligned by the far atoms with no charge correction. They're among the ten bands on either side of the last filled one, less those that spread over the cell. Without spin or spin–orbit coupling each holds two electrons. HSE06's solid reservoirs have r²SCAN+rVV10's cells, which are scaled to its own minimum unless they hold layers, chains or molecules. In a limit that is rich in one of the host's elements, the monolayer sets the other's, and no further compound is considered. A method in which the monolayer is unstable against its elements has no such limits. Heights count from the bent sheet, and nearest atoms are in Å from the defect's middle, with z along the normal. Moments are Hirshfeld's. A small v is a vacancy.", "notes": ["Sb_ad(0) is counted, in r²SCAN+rVV10 and the runs that start from it, with another shape. There: One Sb lies 3.06 Å beyond the sheet's outer plane of atoms, in a hollow, with 3 Se at 3.65 Å. No covalent bond's length joins the Sb to the sheet.", "At the charge +2, HSE06 didn't hold a further hole at the defect.", "At the charge -1, r²SCAN+rVV10 didn't hold a further electron at the defect.", "At the charge -2, r²SCAN+rVV10 didn't hold a further electron at the defect."], "host_values": {"lattice_constants_Å": {"HSE06": [3.419], "r²SCAN+rVV10": [3.431], "rev-vdW-DF2": [3.437]}, "bonds_in_HSE06_Å": {"W–Se": [2.55]}, "band_gap_eV": {"HSE06": 1.49, "screened hybrid": 1.95, "r²SCAN+rVV10": 1.12, "rev-vdW-DF2": 1.09, "r²SCAN+rVV10 with spin–orbit coupling": 0.96}, "valence_band_from_the_vacuum_eV": {"HSE06": -5.59, "screened hybrid": -5.85, "r²SCAN+rVV10": -5.4, "rev-vdW-DF2": -5.42, "r²SCAN+rVV10 with spin–orbit coupling": -5.26}, "static_screening_length_in_r²SCAN+rVV10_Å": 47.7, "formation_energy_eV_per_formula_unit": {"HSE06": -1.8, "r²SCAN+rVV10": -1.48, "rev-vdW-DF2": -1.35}}, "formation_energy_when_neutral_eV": {"caution": "Some of these results are doubtful; see the notes after them.", "from solid Sb (R-3m)": {"HSE06": 2.45, "r²SCAN+rVV10": 2.53, "rev-vdW-DF2": 2.61}, "notes_on_the_results": {"caution": ["At the charge 0, r²SCAN+rVV10 has another shape or spin than HSE06, and rev-vdW-DF2 starts from that."]}}, "energy_released_as_the_free_neutral_atom_joins_the_sheet_eV": {"HSE06": 0.05, "r²SCAN+rVV10": 0.26, "rev-vdW-DF2": 0.31}, "charge_with_the_Fermi_level_at_mid_gap": {"HSE06": "0", "screened hybrid": "0", "r²SCAN+rVV10": "0", "rev-vdW-DF2": "0"}, "charges_stable_within_the_gap": {"HSE06": [1, 0], "screened hybrid": [1, 0]}, "charge_transition_levels": [{"transition": "(+1/0)", "caution": "Some of these results are doubtful; see the notes after them.", "from_the_vacuum_eV": {"HSE06": -5.28, "screened hybrid": -5.27, "r²SCAN+rVV10": -5.22, "rev-vdW-DF2": -5.22, "r²SCAN+rVV10 with spin–orbit coupling": -5.24}, "above_the_valence_band_eV": {"HSE06": 0.32, "screened hybrid": 0.58, "r²SCAN+rVV10": 0.19, "rev-vdW-DF2": 0.2, "r²SCAN+rVV10 with spin–orbit coupling": 0.02}, "below_the_conduction_band_eV": {"HSE06": 1.17, "screened hybrid": 1.38, "r²SCAN+rVV10": 0.93, "rev-vdW-DF2": 0.89, "r²SCAN+rVV10 with spin–orbit coupling": 0.94}, "notes_on_the_results": {"caution": ["At the charge 0, r²SCAN+rVV10 has another shape or spin than HSE06, and rev-vdW-DF2 starts from that."]}}], "agreement_of_the_methods": "HSE06, r²SCAN+rVV10 and rev-vdW-DF2 agree on the sign of the formation energy from the elements, and span 0.16 eV, or 6% of the largest. HSE06, screened hybrid, r²SCAN+rVV10 and rev-vdW-DF2 agree on its charge at mid-gap. From the vacuum, the 4 functionals' (+1/0) levels span 0.06 eV, or 4% of HSE06's gap.", "states": [{"charge": 1, "method": "HSE06", "net_spin_μB": 2, "structure": "One Sb lies 2.51 Å beyond the sheet's outer plane of atoms, in line with a site of Se along the normal, with 1 Se at 2.61 Å.", "largest_moments_μB": ["Sb 1.78"], "Bader_charges_e": ["Sb +0.52"], "one_electron_levels_in_the_gap_eV": {"HSE06": ["1.00 (×2): down, empty, 74% on Sb, 14% on Se, 11% on W"], "r²SCAN+rVV10 with spin–orbit coupling": ["0.31: empty", "0.68: empty"]}, "charge_correction_eV": 0.82, "nearest_atoms": ["Sb 0.00 0.00 4.14", "Se 0.00 0.01 1.53", "Se -1.72 -2.98 1.63", "Se 1.73 -2.98 1.63", "Se -3.44 0.01 1.63", "Se 3.45 0.01 1.63", "Se -1.72 2.99 1.63", "Se 1.73 2.99 1.63"]}, {"charge": 0, "method": "HSE06", "net_spin_μB": 3, "structure": "One Sb lies 3.47 Å beyond the sheet's outer plane of atoms, in a hollow, with 3 Se at 3.99 Å. No covalent bond's length joins the Sb to the sheet.", "largest_moments_μB": ["Sb 2.82"], "Bader_charges_e": ["Sb +0.03"], "one_electron_levels_in_the_gap_eV": {"HSE06": [], "r²SCAN+rVV10 with spin–orbit coupling": []}, "nearest_atoms": ["Sb 0.00 0.00 5.09", "Se -1.71 0.98 1.62", "Se 1.71 0.98 1.62", "Se 0.00 -1.98 1.62", "Se 0.00 3.94 1.62", "Se 3.42 -1.98 1.62", "Se -3.42 -1.98 1.62"], "next_states_found": [{"higher_by_eV": {"HSE06": 0.29}, "net_spin_μB": 1, "structure": "One Sb lies 2.50 Å beyond the sheet's outer plane of atoms, in line with a site of Se along the normal, with 1 Se at 2.56 Å."}]}], "lowest_neutral_shapes_of_the_search": [{"method": "r²SCAN+rVV10, roughly, in the small cell", "above_the_lowest_eV": 0.0, "net_spin_μB": 3, "structure": "One Sb lies 3.06 Å beyond the sheet's outer plane of atoms, in a hollow, with 3 Se at 3.65 (×2) and 3.66 Å. No covalent bond's length joins the Sb to the sheet."}, {"method": "r²SCAN+rVV10, roughly, in the small cell", "above_the_lowest_eV": 0.17, "net_spin_μB": 1, "structure": "One Sb lies 2.48 Å beyond the sheet's outer plane of atoms, in line with a site of Se along the normal, with 1 Se at 2.54 Å."}, {"method": "r²SCAN+rVV10, roughly, in the small cell", "above_the_lowest_eV": 0.42, "net_spin_μB": 1, "structure": "One Sb lies 2.77 Å beyond the sheet's outer plane of atoms, in a hollow, with 3 Se at 3.37, 3.40 and 3.44 Å."}], "run_times": ["r²SCAN+rVV10 single point in our DFT code (48 atoms): 34 s on 4 vCPUs (Intel Xeon).", "r²SCAN+rVV10 rough relaxations of the search, up to eight in turn, in our DFT code, 20 runs (49 atoms): 80 to 8,594 s each on 4 vCPUs (AMD EPYC 9755).", "relaxations with a learned potential, and not DFT (49 atoms): 9 s on one shared H100.", "r²SCAN+rVV10 single point in our DFT code, 4 runs (108 to 109 atoms): 76 to 189 s each on 16 vCPUs (AMD EPYC 9755, Intel Xeon, Intel Xeon 6975P-C).", "r²SCAN+rVV10 relaxation in our DFT code, 10 runs (109 atoms): 114 to 433 s each on 16 vCPUs (AMD EPYC 9755, Intel Xeon 6975P-C).", "HSE06 single point in our DFT code (108 atoms): 291 s on 16 vCPUs (AMD EPYC 9755).", "HSE06 relaxation in our DFT code, 6 runs (109 atoms): 18 to 36 s each on one H100.", "HSE06 search for a lower electronic state in our DFT code, 2 runs (109 atoms): 37 to 40 s each on one H100.", "r²SCAN+rVV10 search for a lower electronic state in our DFT code, 2 runs (109 atoms): 324 to 444 s each on 16 vCPUs (AMD EPYC 9755).", "screened hybrid single point in our DFT code (108 atoms): 25 s on one H100.", "screened hybrid single point with a search for a lower electronic state in our DFT code, 2 runs (109 atoms): 97 to 108 s each on one H100.", "rev-vdW-DF2 single point in our DFT code (108 atoms): 64 s on 16 vCPUs (Intel Xeon).", "rev-vdW-DF2 relaxation with a search for a lower electronic state in our DFT code, 2 runs (109 atoms): 283 to 328 s each on 16 vCPUs (AMD EPYC 9755).", "r²SCAN+rVV10 spin–orbit single point in our DFT code (108 atoms): 15 s on one H100.", "r²SCAN+rVV10 spin–orbit single point with a search for a lower electronic state in our DFT code, 2 runs (109 atoms): 41 to 60 s each on one H100."]}